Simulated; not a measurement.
{"formula": "InAl2Sb3", "space_group": "Cc", "property": "orbital make-up of the electronic states", "method": {"name": "r²SCAN+rVV10, with Löwdin's projections of the states", "program": "our DFT code", "known_error": "In our tests on 61 crystals, our DFT code and VASP agreed within 0.05 eV on a centre and 1 point on a share nine times in ten, but another choice of orbitals often changes a share by 10 to 60% of itself, and typically moves a centre by 0.1 eV, or by 0.3 for an early metal's d and 0.7 for a metal's p."}, "notes": ["Our DFT code projects the states on free atoms' orbitals, made orthogonal by Löwdin's method, and our own script averages over energy, so counts and shares are approximate.", "A shell's centre is the mean energy of the middle 80% of its filled states, over all its element's atoms, and its marks are the means around their 10% and 90% points. Its count includes its share of the bonds, so a formally empty shell has one too.", "Energies are from the valence-band top, and states are counted down to −17 eV. A shell may have gaps between its marks, so its centre is a mean and needn't be a level. Weight in a distant band can pull a mark far out, and the centre too.", "The shares of the highest filled and the lowest empty state are means over any states that are degenerate with them. Those within 0.3 eV can differ, since a flatter band nearby can outweigh that state.", "The rest of the states lies in shells that aren't named, such as most elements' outer s, or in no orbital, as between the atoms.", "These states are calculated without spin–orbit coupling, which would split In 5p and Sb 5p.", "The remaining notes are on the crystal's structure and ground state.", "The gap in r²SCAN+rVV10 is typically 20 to 30% too narrow, by our tests.", "With spin–orbit coupling a gap in r²SCAN+rVV10 is usually too narrow, so it needn't be nearer the real one than the gap without."], "structure": {"cell": {"a": 7.675, "b": 13.309, "c": 7.672, "beta": 109.29}, "sites": [["In", "4a", 0, 0.0854, 0], ["Al", "4a", 0.0004, 0.253, 0.5007], ["Al", "4a", 0.0006, 0.4171, 1.0001], ["Sb", "4a", 0.1111, 0.4177, 0.3687], ["Sb", "4a", 0.1312, 0.2583, 0.8703], ["Sb", "4a", 0.1344, 0.091, 0.3869]], "relaxed_in": "r²SCAN+rVV10", "starting_structure": "a calculated one from the Alexandria database"}, "values": {"filled_shells": {"In 5s": {"electrons_per_atom": 1.1, "centre_eV": -5.8, "lower_mark_eV": -10.0, "upper_mark_eV": -3.2}, "In 5p": {"electrons_per_atom": 1.9, "centre_eV": null, "lower_mark_eV": null, "upper_mark_eV": -0.9}, "Al 3p": {"electrons_per_atom": 1.9, "centre_eV": null, "lower_mark_eV": null, "upper_mark_eV": -1.2}, "Sb 5s": {"electrons_per_atom": 1.4, "centre_eV": -9.41, "lower_mark_eV": -10.4, "upper_mark_eV": -6.1}, "Sb 5p": {"electrons_per_atom": 3.6, "centre_eV": -2.56, "lower_mark_eV": -5.4, "upper_mark_eV": -0.8}}, "shares_within_0.3_eV_of_the_valence_band_top_percent": {"Sb 5p": 81, "Al 3p": 9, "In 5p": 8, "the rest": 2}, "shares_within_0.3_eV_of_the_conduction_band_bottom_percent": {"Al 3p": 23, "Sb 5p": 20, "In 5s": 17, "Sb 5s": 14, "In 5p": 9, "the rest": 18}, "shares_of_the_highest_filled_state_percent": {"Sb 5p": 85, "Al 3p": 7, "In 5p": 6, "the rest": 3}, "shares_of_the_lowest_empty_state_percent": {"Sb 5s": 23, "In 5s": 20, "Al 3p": 18, "Sb 5p": 12, "In 5p": 4, "the rest": 23}}, "ground_state": {"method": "r²SCAN+rVV10", "program": "our DFT code", "energy_above_hull_meV_per_atom": 2, "magnetic_order": "none"}, "notes_on_the_results": {"notes": ["Part of In 5p lies far down, among the s bands, which pull its lower mark down to −9.6 eV, and can pull its centre too, which comes out at −3.35 eV, so neither is given as a value.", "Part of Al 3p lies far down, among the s bands, which pull its lower mark down to −9.6 eV, and can pull its centre too, which comes out at −3.75 eV, so neither is given as a value."]}, "run_times": {"this_property": ["Our DFT code, r²SCAN+rVV10 single point with density of states (12 atoms, 4×4×4 k-mesh, 648-point k-mesh for the density of states): 79 s on 16 vCPUs (Intel Xeon)."]}}